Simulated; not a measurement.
{"formula": "Ba2Pd4AgBi3", "space_group": "P-4m2", "property": "plasma frequency and Fermi velocity", "method": {"name": "r²SCAN+rVV10", "program": "The DFT code and BoltzTraP2 26.3.1", "known_error": "In our tests on 28 metals, its plasma frequencies missed the measured ones by 13% in the median and were mostly too high, most of all in the magnets Fe and FeSn, at 1.7 and 2.6 times the measured."}, "notes": ["BoltzTraP2 interpolated the bands from 216 irreducible k-points. The sums over the Fermi surface are at 300 K, without spin–orbit coupling. The plasma frequency is Drude's, unscreened. All electrons are taken to have one mean free path λ, which isn't calculated. Correlations that make electrons heavier are left out."], "values": {"plasma_frequency_eV": 3.7, "rms_fermi_velocity_1e5_m_per_s": 5.25, "resistivity_times_mean_free_path_1e-16_ohm_m2": 20.0, "lowest_plasma_frequency_eV": 2.49, "highest_plasma_frequency_eV": 4.17, "resistivity_times_mean_free_path_along_best_axis_1e-16_ohm_m2": 15.8, "resistivity_times_mean_free_path_along_worst_axis_1e-16_ohm_m2": 42.8}, "structure": {"cell": {"a": 4.817, "c": 10.784}, "sites": [["Ba", "2g", 0, 0.5, 0.2506], ["Pd", "1a", 0, 0, 0], ["Pd", "1b", 0.5, 0.5, 0], ["Pd", "2g", 0, 0.5, 0.6214], ["Ag", "1c", 0.5, 0.5, 0.5], ["Bi", "1d", 0, 0, 0.5], ["Bi", "2g", 0, 0.5, 0.8743]], "relaxed_in": "r²SCAN+rVV10", "starting_structure": "a calculated one from the Alexandria database"}, "ground_state": {"method": "r²SCAN+rVV10", "program": "dft", "energy_above_hull_meV_per_atom": 10, "magnetic_order": "none"}, "notes_on_the_results": {"notes": ["The plasma frequency is 4.17 eV in the ab plane and 2.49 along c, with a root mean square of 3.70. On their own k-mesh, these sums have 0.48 states per eV and atom at the Fermi level.", "The resistivity times λ is 15.8 × 10⁻¹⁶ Ω m² in the ab plane and 42.8 along c, with a harmonic mean of 20.0."]}, "run_times": {"this_property": ["r²SCAN+rVV10 single point with band energies, 5 runs (10 atoms, 192 k-points): from 13 s (bands at 40 k-points) to 40 s (bands at 320 k-points) on 16 vCPUs (AMD EPYC), summing to 2.2 min.", "BoltzTraP2, band interpolation and Boltzmann transport, 3 runs (10 atoms, 6 bands): from 5 s (40 irreducible k-points) to 6 s (216 irreducible k-points) on 4 vCPUs (AMD EPYC), summing to 16 s.", "Together these used 37 vCPU-minutes."]}}